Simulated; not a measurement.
{"formula": "BaNiPdGa", "space_group": "R3m", "property": "plasma frequency and Fermi velocity", "method": {"name": "r²SCAN", "program": "The DFT code and BoltzTraP2 26.3.1", "known_error": "In our tests on 28 metals, its plasma frequencies missed the measured ones by 13% in the median and were mostly too high, most of all in the magnets Fe and FeSn, at 1.7 and 2.6 times the measured."}, "notes": ["BoltzTraP2 interpolated the bands from 14333 irreducible k-points. The sums over the Fermi surface are at 300 K, without spin–orbit coupling. The plasma frequency is Drude's, unscreened. All electrons are taken to have one mean free path λ, which isn't calculated. Correlations that make electrons heavier are left out."], "structure": {"cell": {"a": 4.315, "c": 16.652}, "sites": [["Ba", "3a", 0, 0, 0], ["Ni", "3a", 0, 0, 0.1868], ["Pd", "3a", 0, 0, 0.8086], ["Ga", "3a", 0, 0, 0.5044]], "relaxed_in": "r²SCAN", "starting_structure": "a calculated one from the Open Quantum Materials Database"}, "values": {"plasma_frequency_eV": 4.24, "rms_fermi_velocity_1e5_m_per_s": 5.17, "resistivity_times_mean_free_path_1e-16_ohm_m2": 15.6, "lowest_plasma_frequency_eV": 1.96, "highest_plasma_frequency_eV": 5.01, "resistivity_times_mean_free_path_along_best_axis_1e-16_ohm_m2": 11.5, "resistivity_times_mean_free_path_along_worst_axis_1e-16_ohm_m2": 52.6}, "ground_state": {"method": "r²SCAN", "program": "dft", "energy_above_hull_meV_per_atom": 53, "magnetic_order": "none"}, "notes_on_the_results": {"notes": ["The plasma frequency is 5.01 eV in the ab plane and 1.96 along c, with a root mean square of 4.24. On their own k-mesh, these sums have 0.58 states per eV and atom at the Fermi level.", "The resistivity times λ is 11.5 × 10⁻¹⁶ Ω m² in the ab plane and 52.6 along c, with a harmonic mean of 15.6."]}, "run_times": {"this_property": ["r²SCAN single point with band energies, 7 runs (4 atoms, 675 k-points): from 21 s (bands at 111 k-points) to 35 s (bands at 320 k-points) on 4 vCPUs (AMD EPYC), summing to 3.4 min.", "r²SCAN single point with band energies, 11 runs (4 atoms, 675 k-points): from 14 s (bands at 638 k-points) to 27 s (bands at 2,389 k-points) on 16 vCPUs (AMD EPYC), summing to 4.0 min.", "BoltzTraP2, band interpolation and Boltzmann transport, 4 runs (4 atoms, 3 bands): from 5 s (111 irreducible k-points) to 21 s (1,744 irreducible k-points) on 4 vCPUs (AMD EPYC), summing to 40 s.", "BoltzTraP2, band interpolation and Boltzmann transport, 2 runs (4 atoms, 3 bands): 2.2 min (5,538 irreducible k-points) and 22 min (14,333 irreducible k-points) on 32 vCPUs (AMD EPYC).", "Together these used 14 vCPU-hours."]}}